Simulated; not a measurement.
{"formula": "Nb2IrTe6", "space_group": "C2/m", "property": "plasma frequency and Fermi velocity", "method": {"name": "r²SCAN+rVV10", "program": "The DFT code and BoltzTraP2 26.3.1", "known_error": "In our tests on 28 metals, its plasma frequencies missed the measured ones by 13% in the median and were mostly too high, most of all in the magnets Fe and FeSn, at 1.7 and 2.6 times the measured."}, "notes": ["BoltzTraP2 interpolated the bands from 636 irreducible k-points. The sums over the Fermi surface are at 300 K, without spin–orbit coupling. The plasma frequency is Drude's, unscreened. All electrons are taken to have one mean free path λ, which isn't calculated. Correlations that make electrons heavier are left out."], "structure": {"cell": {"a": 15.017, "b": 3.637, "c": 9.049, "beta": 104.22}, "sites": [["Ir", "2a", 0, 0, 0], ["Nb", "4i", 0.3162, 0, 0.6212], ["Te", "4i", 0.128, 0, 0.5708], ["Te", "4i", 0.1795, 0, 0.1305], ["Te", "4i", 0.4947, 0, 0.2085]], "relaxed_in": "r²SCAN+rVV10", "starting_structure": "a calculated one from the Alexandria database"}, "values": {"plasma_frequency_eV": 2.73, "rms_fermi_velocity_1e5_m_per_s": 4.03, "resistivity_times_mean_free_path_1e-16_ohm_m2": 27.8, "lowest_plasma_frequency_eV": 1.55, "highest_plasma_frequency_eV": 3.94, "resistivity_times_mean_free_path_along_best_axis_1e-16_ohm_m2": 13.8, "resistivity_times_mean_free_path_along_worst_axis_1e-16_ohm_m2": 78.8}, "ground_state": {"method": "r²SCAN+rVV10", "program": "dft", "energy_above_hull_meV_per_atom": 88, "magnetic_order": "none"}, "notes_on_the_results": {"notes": ["The plasma frequency is 3.94 eV along b, 2.11 normal to the ab plane and 1.55 along a, with a root mean square of 2.73. On their own k-mesh, these sums have 0.47 states per eV and atom at the Fermi level.", "The resistivity times λ is 13.8 × 10⁻¹⁶ Ω m² along b, 44.0 normal to the ab plane and 78.8 along a, with a harmonic mean of 27.8."]}, "run_times": {"this_property": ["r²SCAN+rVV10 single point with band energies, 5 runs (9 atoms, 240 k-points): from 11 s (bands at 104 k-points) to 49 s (bands at 320 k-points) on 16 vCPUs, summing to 2.3 min.", "BoltzTraP2, band interpolation and Boltzmann transport, 3 runs (9 atoms): from 3 s (5 bands, 104 irreducible k-points) to 4 s (6 bands, 636 irreducible k-points) on 4 vCPUs, summing to 10 s.", "Together these used 37 vCPU-minutes."]}}